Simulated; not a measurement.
{"formula": "CoPd5Cu6", "space_group": "Immm", "property": "electric field gradients and quadrupole couplings", "method": {"name": "r²SCAN", "program": "our DFT code", "known_error": "In our tests on 74 crystals, none a known magnet or with a U, 83 quadrupole couplings lay typically 10% from the measured ones, but small ones can be far off, and in four salts with nearly degenerate d orbitals Fe's Mössbauer splittings were mostly 1.6 to 3 times too large."}, "notes": ["The gradients are for atoms at rest. Vzz is the tensor's principal value of largest size. A coupling is the size of eQVzz/h, for the isotope's tabulated quadrupole moment Q (Stone, IAEA, INDC(NDS)-0833, 2021). A site's number counts its element's sites in the structure's order.", "The gradients are those of the magnetic state, whose order, uneven filling of the orbitals or slight distortion can give a site a gradient or an asymmetry that the structure's symmetry forbids. Where it makes a site's atoms differ, the largest is given. An NQR line leaves out the hyperfine field of that order, which would split it.", "The remaining notes are on the crystal's structure and ground state.", "r²SCAN puts the magnetic metals Cr, Fe and Co too low in energy beside many of their compounds, so one that has been made can seem unstable, most of all where that element is among its competing phases.", "r²SCAN can give a metal moments that are too large, or that the real one lacks, and can choose the wrong order."], "caution": "Some of these results are doubtful; see the notes after them.", "structure": {"cell": {"a": 4.198, "b": 5.912, "c": 12.574}, "sites": [["Co", "2a", 0, 0, 0], ["Pd", "2d", 0.5, 0, 0.5], ["Pd", "4i", 0, 0, 0.3353], ["Pd", "4j", 0.5, 0, 0.1699], ["Cu", "4h", 0, 0.262, 0.5], ["Cu", "8l", 0, 0.2435, 0.1633]], "relaxed_in": "r²SCAN", "starting_structure": "a calculated one from the Alexandria database"}, "values": {"sites": {"Co": {"Vzz_1e21_V_per_m2": -0.49, "asymmetry": 0.27, "isotope": "59Co", "quadrupole_coupling_size_MHz": 4.99, "highest_NQR_line_MHz": 1.06}, "Pd1": {"Vzz_1e21_V_per_m2": 1.42, "asymmetry": 0.44, "isotope": "105Pd", "quadrupole_coupling_size_MHz": 22.6, "highest_NQR_line_MHz": 6.54}, "Pd2": {"Vzz_1e21_V_per_m2": null}, "Pd3": {"Vzz_1e21_V_per_m2": 0.63, "asymmetry": 0.4, "isotope": "105Pd", "quadrupole_coupling_size_MHz": 10.1, "highest_NQR_line_MHz": 2.93}, "Cu1": {"Vzz_1e21_V_per_m2": -1.01, "asymmetry": 0.95, "Vzz_axis": "along c", "isotope": "63Cu", "quadrupole_coupling_size_MHz": 5.4, "highest_NQR_line_MHz": 3.08}, "Cu2": {"Vzz_1e21_V_per_m2": 1.06, "asymmetry": 0.17, "Vzz_axis": "along its bonds to Co and Pd", "isotope": "63Cu", "quadrupole_coupling_size_MHz": 5.66, "highest_NQR_line_MHz": 2.84}}}, "ground_state": {"method": "r²SCAN", "program": "our DFT code", "energy_above_hull_meV_per_atom": 39, "magnetic_order": "antiferromagnetic"}, "notes_on_the_results": {"notes": ["In 10²¹ V/m², Vzz comes out as +0.22 (asymmetry 0.78) at Pd2. That isn't given as a value, since it changes much with the k-points.", "By Löwdin's projections, Cu1's d orbitals hold 9.77 electrons, and dxy + dx²−y² − (dxz + dyz)/2 − dz² is 0.00, with z along the axis of Vzz; Cu2's d orbitals hold 9.77 electrons, and dxy + dx²−y² − (dxz + dyz)/2 − dz² is +0.01, with z along the axis of Vzz. These counts move charge from anions to cations, so they compare only between sites with like neighbours, and to about 0.03 electron. A positive imbalance makes Vzz more positive, but uneven p orbitals, which aren't counted, often outweigh it.", "The gradient at Pd1 and Pd3 is what is left of large parts that cancel. In our repeats of gradients over 0.3 × 10²¹ V/m² that passed our other checks, our DFT code's and VASP's sizes differed by over a quarter at 3 of 36 sites of Pd and 12 of 55 of Pt.", "At Co, Pd1 and Pd3, a coarser mesh of k-points may change the gradient by up to a quarter, or by 0.04 × 10²¹ V/m² where it is small.", "Where the asymmetry is near 1, Vzz's sign and axis say little.", "The remaining notes are on the crystal's structure and ground state.", "The crystal's relaxation moved far from the starting structure."]}, "run_times": {"this_property": ["Our DFT code, r²SCAN single point with electric field gradients, 2 runs (24 atoms, spin-polarised): 4.2 min (288 k-points) and 13 min (675 k-points) on 16 vCPUs (Intel Xeon).", "Our DFT code, r²SCAN single point (24 atoms, 400 k-points, spin-polarised): 3.2 min on 16 vCPUs (AMD EPYC).", "Together these used 5.4 vCPU-hours."]}}